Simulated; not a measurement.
{"material": "P6₃/mmc NbSe₂(0001) on P-3m1 Ti₂O(0001)", "family": "joints between two conductors", "design": {"substrate": "Ti2O", "film": "NbSe2", "fit": 1}, "method": "One abrupt interface between two stoichiometric slabs in vacuum, at 0 K, with the film strained to the substrate. Indices are on the axes of each space group's standard setting. Each crystal was relaxed beforehand in r²SCAN+rVV10 in VASP. The learned potential PET-MAD ranked its faces and endings, and with D3 chose the arrangement, and but for magnetic metals and some other magnets set the film's thinning and inner displacements and each slab's far face, which DFT holds as they are. r²SCAN+rVV10 in our DFT code (PAW, 480 eV, dipole correction) relaxed up to 6 Å on each side of the interface, and the same atoms of each slab alone, for up to three pairs of endings. The values are those of the pair with the highest work of separation less the cost of its two cuts, which is the potential's less what the bare slabs gain in DFT.", "check_against_measurements": {"summary": "The works were compared with published values for 30 pairs. The 6 pairs of solid elements, whose values rest on estimated surface energies, were 0.27 J/m² off (root mean square), but the 24 of a metal on a carbide, nitride or boride, mostly measured as liquid drops and then raised by 28% (the median by which the solid metals' calculated surface energies exceed their liquids' measured surface tensions), were 1.3 J/m² too high on average, and their differences hardly beat predicting none (1.15 against 1.26 J/m²). The work functions of 41 faces, nearly all of elements, were 0.31 eV off, and 0.11 eV too low on average. Works between other compounds, and the distance, are unchecked. About a fifth of the library was added after this comparison: most of its magnets, ordered alloys and semimetals, every crystal of over 24 atoms, and those with Pr, Nd or a noble gas.", "properties": {"work of separation": {"bar": "missed, with an error in a change of 1.18 J/m², against a bar of 0.45 and 1.44 for predicting no change", "least_change_taken_as_resolved": "1.45 J/m²"}, "contact potential": {"bar": "missed, with an error in a change of 0.41 eV, against a bar of 0.30 and 0.82 for predicting no change", "least_change_taken_as_resolved": "0.45 eV"}}}, "warnings": ["Nothing tests how far the two crystals would react in time, or whether this interface could be grown. Other faces, endings or oxygen contents can give very different values."], "substrate": {"formula": "Ti2O", "space_group": "P-3m1", "lattice_lengths_A": [2.948, 2.948, 4.814], "face": "(0001)", "cells_in_the_ending": 1, "outer_planes_before_relaxing": "Ti, Ti at 2.2 Å", "on_the_relaxed_bare_face": "each element's outermost atom lies at a depth of 0.0 Å for Ti and 3.5 Å for O", "bare_work_function_eV": 4.71}, "film": {"formula": "NbSe2", "space_group": "P6_3/mmc", "lattice_lengths_A": [3.467, 3.467, 12.687], "face": "(0001)", "cells_in_the_ending": 1, "outer_planes_before_relaxing": "Se, Nb at 1.7 Å", "on_the_relaxed_bare_face": "each element's outermost atom lies at a depth of 0.0 Å for Se and 1.7 Å for Nb", "note": "The lattice lengths are the unstrained crystal's, and the bare levels the strained film's.", "bare_work_function_eV": 5.73}, "fit": "3 cells of NbSe₂(0001) on 4 of Ti₂O(0001), with [01-10] along [11-20], in 30.1 Å² and 54 atoms; the film is strained by −1.8% and −1.8% in the plane and +1.0% along its normal", "values": {"work_of_separation_J_per_m2": 3.03, "shortest_distance_across_A": 2.46, "contact_potential_eV": 1.02}, "standard_errors": {}, "definitions": {"work_of_separation_J_per_m2": "The energy to part the interface into two relaxed slabs, with the film still strained.", "shortest_distance_across_A": "The shortest distance between an atom of the substrate and one of the film.", "contact_potential_eV": "The film's work function less the substrate's, on the bare faces that join."}, "search": ["the learned potential PET-MAD, with D3's dispersion, relaxed 32 placings of 2 pairs of endings, and has a work of separation of 3.52 J/m² for this one", "Ti₂O ends, before relaxing and in one cell of its face, in Ti, Ti at 2.2 Å", "NbSe₂ ends, before relaxing and in one cell of its face, in Se, Nb at 1.7 Å"], "other_endings": [], "bonding": "shortest distance across 2.46 Å (Se–Ti, the film's atom first); contacts within 1.17 times their covalent radii and 0.7 Å of both atoms' shortest: Se–Ti 23.2 per nm² at 2.46–2.65 Å", "structure": {"cell_A": [[5.896, 0.0, 0.0], [-2.948, 5.106, 0.0], [0.0, 0.0, 38.4]], "symbols": "O Ti Ti O Ti Ti O Ti Ti O Ti Ti O Ti Ti O Ti Ti O Ti Ti O Ti Ti O Ti Ti O Ti Ti O Ti Ti O Ti Ti Se Nb Se Se Nb Se Se Nb Se Se Nb Se Se Nb Se Se Nb Se", "substrate_atoms": 36, "positions_from_the_learned_potential_A": [[-0.0, 0.0, 6.83], [-0.0, 1.7, 7.72], [1.47, 0.85, 10.06], [0.0, 0.0, 11.33], [-0.0, 1.7, 12.62], [1.47, 0.84, 14.85], [-2.94, 5.11, 16.15], [-0.0, 1.72, 17.41], [1.37, 0.83, 19.69], [-1.48, 2.56, 6.83], [-1.48, 4.26, 7.72], [0.0, 3.4, 10.06], [4.42, 2.55, 11.33], [-1.47, 4.26, 12.62], [-0.01, 3.4, 14.85], [4.41, 2.56, 16.15], [-1.48, 4.25, 17.45], [0.03, 3.49, 19.69], [2.95, 0.0, 6.83], [2.95, 1.7, 7.72], [4.42, 0.85, 10.06], [2.95, -0.0, 11.33], [2.95, 1.7, 12.62], [4.42, 0.85, 14.86], [-0.01, 5.09, 16.15], [2.93, 1.68, 17.41], [4.42, 0.82, 19.49], [1.47, 2.56, 6.83], [1.47, 4.26, 7.72], [2.95, 3.4, 10.06], [1.47, 2.55, 11.33], [1.47, 4.26, 12.62], [2.95, 3.4, 14.85], [1.47, 2.55, 16.14], [1.49, 4.23, 17.4], [3.0, 3.32, 19.7], [2.42, 0.86, 31.57], [3.4, 2.56, 29.88], [2.42, 0.85, 28.21], [1.46, 2.56, 25.24], [3.4, 2.59, 23.55], [1.46, 2.56, 21.73], [-0.53, 2.56, 31.57], [0.45, 4.26, 29.88], [-0.53, 2.56, 28.21], [-1.49, 4.26, 25.23], [0.46, 4.22, 23.55], [-1.49, 4.26, 21.76], [2.42, 4.26, 31.57], [0.45, 0.86, 29.88], [2.42, 4.26, 28.21], [4.41, 0.86, 25.19], [0.52, 0.86, 23.55], [4.41, 0.86, 21.95]], "relaxed_positions_A": [[-0.0, 0.0, 6.83], [-0.0, 1.7, 7.72], [1.47, 0.85, 10.06], [0.0, 0.0, 11.33], [0.0, 1.7, 12.62], [1.47, 0.85, 14.85], [-2.94, 5.11, 16.14], [-0.0, 1.73, 17.43], [1.35, 0.82, 19.73], [-1.48, 2.56, 6.83], [-1.48, 4.26, 7.72], [0.0, 3.4, 10.06], [4.42, 2.55, 11.33], [-1.47, 4.26, 12.62], [-0.0, 3.41, 14.85], [4.41, 2.56, 16.15], [-1.48, 4.26, 17.48], [0.04, 3.53, 19.72], [2.95, 0.0, 6.83], [2.95, 1.7, 7.72], [4.42, 0.85, 10.06], [2.95, 0.0, 11.33], [2.95, 1.7, 12.62], [4.42, 0.85, 14.85], [-0.0, 5.1, 16.15], [2.92, 1.68, 17.43], [4.43, 0.83, 19.48], [1.47, 2.56, 6.83], [1.47, 4.26, 7.72], [2.95, 3.4, 10.06], [1.47, 2.55, 11.33], [1.47, 4.26, 12.62], [2.95, 3.4, 14.85], [1.47, 2.55, 16.14], [1.5, 4.24, 17.42], [3.03, 3.32, 19.73], [2.44, 0.85, 31.65], [3.42, 2.55, 29.96], [2.44, 0.85, 28.29], [1.46, 2.56, 25.25], [3.41, 2.59, 23.57], [1.46, 2.56, 21.73], [-0.51, 2.55, 31.65], [0.48, 4.26, 29.96], [-0.51, 2.55, 28.29], [-1.49, 4.26, 25.25], [0.47, 4.23, 23.57], [-1.48, 4.26, 21.77], [2.44, 4.26, 31.65], [0.48, 0.85, 29.96], [2.44, 4.25, 28.29], [4.41, 0.86, 25.23], [0.51, 0.86, 23.57], [4.41, 0.86, 21.94]], "largest_force_eV_per_A": 0.023}, "run_times": ["structure search with the learned potential PET-MAD and D3 (54 atoms): 99 s on 16 vCPUs (AMD EPYC).", "r²SCAN+rVV10 relaxation of a slab in our DFT code, 3 runs (18 to 54 atoms): 55 to 97 s each on 16 vCPUs (AMD EPYC, Intel Xeon).", "r²SCAN+rVV10 single point of a slab in our DFT code, 3 runs (18 to 54 atoms): 23 to 68 s each on 16 vCPUs (AMD EPYC)."]}